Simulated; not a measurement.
{"formula": "Ru2VSi", "space_group": "Fm-3m", "property": "relaxed structure and ground state", "method": {"name": "vdW-DF-cx", "program": "VASP 6.6.1", "in_general": "The crystal is relaxed with density functional theory in VASP, a plane-wave PAW code, using vdW-DF-cx, a nonlocal van der Waals functional, with spin. DFT starts from a learned potential's guess (PET-MAD or PET-OMat) where that lies near the starting structure, and from the starting structure too where the guess goes far. A few collinear magnetic orders are tried wherever a moment survives, and the relaxation keeps the starting symmetry unless such an order lowers it. All this is at 0 K, for perfectly ordered crystals, without zero-point energy, spin–orbit coupling or a Hubbard U. VASP gives the energies, forces and stresses, and our own optimiser moves the atoms and the cell, with the stress corrected for the finite cutoff.", "caveats": ["This functional's exchange is a GGA's, which makes a magnetic insulator's gap far too narrow, or closes it. In our test rev-vdW-DF2 gave NiCl₂ 1.0 eV, where HSE06 gave 4.2."]}, "notes": ["This functional's exchange is a GGA's, which makes a magnetic insulator's gap far too narrow, or closes it. In our test rev-vdW-DF2 gave NiCl₂ 1.0 eV, where HSE06 gave 4.2."], "values": {"volume_Å3_per_atom": 12.73, "density_g_per_cm3": 9.17, "formation_energy_eV_per_atom": -0.566, "band_gap_eV": 0.0, "magnetic_order": "antiferromagnetic", "net_spin_moment_μB_per_formula_unit": 0.0, "largest_atomic_spin_moment_μB": 0.77}, "structure": {"cell": {"a": 5.884}, "sites": [["Ru", "8c", 0.25, 0.25, 0.25], ["V", "4a", 0, 0, 0], ["Si", "4b", 0.5, 0.5, 0.5]], "relaxed_in": "vdW-DF-cx", "starting_structure": "a calculated one from the Materials Project", "before_relaxation": {"space_group": "Fm-3m", "cell": {"a": 5.907}, "sites": [["Ru", "8c", 0.25, 0.25, 0.25], ["V", "4a", 0, 0, 0], ["Si", "4b", 0.5, 0.5, 0.5]]}}, "notes_on_the_results": {"notes": ["Relaxed Ru₂VSi: space group Fm-3m, 4 atoms in the primitive cell, 12.73 Å³ per atom, 9.17 g/cm³", "Neighbours: Ru has 4 V at 2.55 Å, 4 Si at 2.55 Å and 6 Ru at 2.94 Å. V has 8 Ru at 2.55 Å and 6 Si at 2.94 Å. Si has 8 Ru at 2.55 Å and 6 V at 2.94 Å.", "Formation energy: −0.566 eV per atom, from hcp Ru (space group P6_3/mmc), bcc V (space group Im-3m) and Si (space group Fd-3m).", "Magnetism: antiferromagnetic, with no net moment. Spins are opposed in 2/3 of the V–V pairs at 4.16 Å and in none at 5.88 Å. The spins form alternating (100) layers, 2.9 Å apart. The moments within atomic spheres, whose radii are about 0.4 of each atom's shortest bond and so grow with it, are V ±0.77 μB.", "This is the lowest state found from five collinear starts. On the structure relaxed from parallel spins, rougher runs with fewer k-points give the states these energies in meV per V, by the share of V–V pairs that are opposed: this order (2/3 at 4.16 Å and none at 5.89 Å), −12.8; half at 4.16 Å and all at 5.89 Å, −1.3; parallel, 0; 2/3 at 4.16 Å and 1/3 at 5.89 Å, +1.8. With each relaxed and with the full k-points, this state lies 11.4 meV per V below parallel spins. The list leaves out the state without moments, which lies at +36.", "Band gap (vdW-DF-cx): none, so it is a metal. The density of states at the Fermi level, averaged over about 0.1 eV, is 0.58 per eV per atom."]}, "run_times": {"this_calculation": ["The learned potential PET-OMat, first guess at the structure, which DFT may not use (4 atoms): 7 s on 4 vCPUs (Intel Xeon).", "VASP, vdW-DF-cx single point, 7 runs: from 22 s (4 atoms, 8×8×8 k-mesh, light settings) to 5.0 min (8 atoms, 1,372 k-points, spin-polarised) on 16 vCPUs, summing to 11 min.", "VASP, vdW-DF-cx single point (16 atoms, 128 k-points, spin-polarised, light settings): 3.7 min on 32 vCPUs (Intel Xeon).", "The learned potential PET-OMat, finite-difference Hessian to precondition DFT's relaxation, 3 runs: from 8 s (8 atoms) to 12 s (4 atoms) on 4 vCPUs (Intel Xeon), summing to 31 s.", "VASP, vdW-DF-cx relaxation, 4 runs (spin-polarised): from 67 s (4 atoms, 7×7×7 k-mesh, 2 steps) to 13 min (8 atoms, 1,372 k-points, 4 steps) on 16 vCPUs, summing to 22 min.", "VASP, vdW-DF-cx single point with band energies (8 atoms, 1,372 k-points, bands at 123 k-points, spin-polarised): 7.7 min on 16 vCPUs (Intel Xeon).", "Together these used 13 vCPU-hours."]}}